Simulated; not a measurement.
{"conductor": "CuAl2 (θ phase)", "grain_boundary": "asymmetric 31° boundary (-5 -3 4)/(-3 2 1)", "guest": "O", "series": ["One O atom in each repeat of the asymmetric 31° boundary (-5 -3 4)/(-3 2 1) of CuAl2 (θ phase)"], "method_of_the_energies": "Plane-wave PAW DFT in our DFT code, at 0 K, without vibrations or spin–orbit coupling. The periodic cell has 236 atoms, and two boundaries about 15 Å apart, which an inversion makes alike. r²SCAN relaxed its atoms (to 0.015 eV/Å, on a coarser mesh, and without the program's test for saddles) and its third vector. The energies are single points on a mesh of 18 k-points in the whole zone, in a single layer along the normal, with a Gaussian smearing of 0.15 eV extrapolated to none, and with the search for lower electronic states on. Those in PBEsol and RPBE are on r²SCAN's structures, scaled evenly to each method's own bulk volume. The plane waves fade out smoothly around 540 eV in r²SCAN, 510 eV in PBEsol and 510 eV in RPBE. The segregation energy is the cost of moving the guest to the boundary from the perfect crystal, so a negative one favours the boundary. In the perfect crystal the guest is taken as an added atom, and has the lowest of 2 forms that r²SCAN relaxed, in holes that a learned potential proposed. That cell is fixed, and has 144 sites and 66 k-points. Any of the host's formula units that are gained or lost count at the bulk's energy. The clean boundary has the same cutoffs and k-points.", "method_of_the_resistance": "Landauer transmission at zero bias between two semi-infinite perfect crystals, from plane-wave PAW DFT in our DFT code, in r²SCAN, PBEsol and LAK (the meta-GGA of Lebeda, Aschebrock and Kümmel), all on one structure. The junction's potential comes from a slab of 346 atoms, with about 15 Å or more of each crystal, k-points that span 38 Å or more, a Gaussian smearing of 0.1 eV and no search for lower electronic states. Each crystal's potential comes from a bulk run of its own. The plane waves fade out smoothly around 540 eV in r²SCAN, 510 eV in PBEsol and 570 eV in LAK. The conductance per area, G, is averaged over the electrons' energies at 300 K, with the atoms at rest, and is summed over 42 inequivalent k-points in r²SCAN, on a fixed mesh of 10×8. With G₁ and G₂ the perfect crystals' ballistic conductances, the specific resistance is 1/G − (1/G₁ + 1/G₂)/2, a formula that takes the arriving electrons' directions to be randomised. 1 fΩ m² is 10⁻¹⁵ Ω m². The junction is one boundary of the periodic cell, cut midway to the next on each side, and not relaxed again. The program's second, refined self-consistent run was left out.", "structure_found_by": "The clean boundary is the lowest that r²SCAN relaxed after a search on learned potentials. The learned potential PET-MAD relaxed one O atom in each of 199 of the boundary's holes, which gave 88 unlike sites that lie within 4 Å of its plane and beside a disturbed atom. This series takes that potential's three lowest, and others spread evenly over its ranks. This one was number 80 from the lowest, and r²SCAN relaxed it, with no annealing. The guests repeat with the cell.", "tests": "For three lone O and C atoms at such boundaries in Ru and Cu, finer meshes at the boundary changed the segregation energy by at most 0.025 eV (2.5%). A finer sum over k-points, with 15 Å of each crystal in place of 11, changed the added resistance by at most 3% of itself. Thicker grains weren't tested with a guest. Without one, grains about 1.7 times as thick changed the resistance by 7% in MoSi2, by 4% in Cu and by under 2% in seven other conductors. On 15 ordered grain boundaries in 11 conductors, 25 Å of each crystal in the slab changed the resistance by at most 0.5%. As a second code, SIESTA with TBtrans repeated 21 of our smaller general boundaries and faults in PBEsol, on the same structures and by the same formula. Of those, 9 had guests, and all were drawn at random. Our DFT code's whole resistance differed from SIESTA's by a median 0.9%, and by at most 19%.", "lab_check": "We found no usable measurement of what a known amount of an impurity adds to a boundary's resistance. On elemental metals' clean boundaries this method missed its lab check, as in earlier studies, since real polycrystals resisted up to several times as much. These energies haven't been compared with measurements.", "geometry": {"chosen": "At random, from the boundaries with unlike planes on the two sides that fit a small periodic cell, are turned by over 15° and lie over 10° from a symmetric one. It stands for a general boundary, but isn't a draw from a real film's.", "lower grain": {"plane": "(-5 -3 4)", "along_x": "[1 -3 -1]"}, "upper grain": {"plane": "(-3 2 1)", "along_x": "[-1 -1 -1]"}, "disorientation_deg": 31, "that_smallest_equivalent_rotation's_axis_from_the_boundary's_normal_deg": 90, "largest_strain_of_either_grain_in_the_plane_percent": 0.4, "r²SCAN_lattice_constants_A": [6.001, 6.001, 4.8]}, "guests_per_nm2": 0.91, "segregation_energy_eV": {"r²SCAN": 1.73, "PBEsol": 1.6, "RPBE": 1.47}, "resistance": {"r²SCAN": {"specific_resistance_fOhm_m2": 1.07, "conductance_per_fOhm_m2": 0.4702, "perfect_crystal's_ballistic_conductance_per_fOhm_m2": {"lower grain": 0.962, "upper grain": 0.933}, "percent_of_channels_reflected": {"lower grain": 51.1, "upper grain": 49.6}, "percent_that_must_reflect_for_want_of_a_channel_at_the_same_wavevector_of_this_cell": {"lower grain": 7.0, "upper grain": 4.0}, "change_in_the_resistance_on_every_other_k_point_percent": -1.2}, "PBEsol": {"specific_resistance_fOhm_m2": 1.0, "conductance_per_fOhm_m2": 0.4948, "perfect_crystal's_ballistic_conductance_per_fOhm_m2": {"lower grain": 0.995, "upper grain": 0.964}, "percent_of_channels_reflected": {"lower grain": 50.3, "upper grain": 48.7}, "percent_that_must_reflect_for_want_of_a_channel_at_the_same_wavevector_of_this_cell": {"lower grain": 6.0, "upper grain": 3.0}, "change_in_the_resistance_on_every_other_k_point_percent": -0.7}, "LAK": {"specific_resistance_fOhm_m2": 1.11, "conductance_per_fOhm_m2": 0.4583, "perfect_crystal's_ballistic_conductance_per_fOhm_m2": {"lower grain": 0.944, "upper grain": 0.915}, "percent_of_channels_reflected": {"lower grain": 51.4, "upper grain": 49.9}, "percent_that_must_reflect_for_want_of_a_channel_at_the_same_wavevector_of_this_cell": {"lower grain": 7.0, "upper grain": 4.0}, "change_in_the_resistance_on_every_other_k_point_percent": -1.0}}, "its_range_across_methods_as_percent_of_their_mean": 10.0, "resistivity_that_one_such_boundary_across_a_line_every_10_nm_would_add_uOhm_cm": {"r²SCAN": 10.7, "PBEsol": 10.0, "LAK": 11.1}, "the_clean_boundary": {"r²SCAN_energy_J_m2": 0.49, "specific_resistance_fOhm_m2": {"r²SCAN": 0.999, "PBEsol": 0.932, "LAK": 1.03}}, "added_resistance": {"fOhm_m2": {"r²SCAN": 0.072, "PBEsol": 0.068, "LAK": 0.072}, "as_percent_of_the_clean": {"r²SCAN": 7.2, "PBEsol": 7.3, "LAK": 6.9}, "agreement": "Every method has the resistance rise.", "fOhm_m2_on_every_other_k_point": {"r²SCAN": 0.053, "PBEsol": 0.044, "LAK": 0.056}}, "the_boundary": {"about": "In r²SCAN, against the perfect crystal with as many atoms. An atom is disturbed if its dozen or so nearest neighbours lie, as a root mean square, over 0.24 Å from their places on either side, where one of the wrong element counts as missing. Those counts, the distances and the holes are of the host's atoms alone. A guest's neighbours reach to 1.25 times its shortest bond to another element, allowing for the atoms' sizes.", "guests": [{"height_over_the_boundary's_plane_A": -0.8, "neighbours_A": [["Al", 1.83], ["Al", 1.83], ["Al", 1.94], ["Cu", 2.09], ["Cu", 2.2]], "Voronoi_volume_A3": 9.6}], "the_guest_in_the_bulk": {"sort": "an added atom", "neighbours_A": [["Al", 1.92], ["Al", 1.92], ["Al", 1.92], ["Al", 1.92]], "Voronoi_volume_A3": 10.6}, "farthest_that_a_host_atom_moved_A": 0.36, "with_the_guests": {"repeat's_area_A2": 110.3, "excess_volume_A3_per_A2": 0.14, "disturbed_atoms_per_nm2": 43.5, "thickness_of_their_layer_A": 7.7, "change_in_pairs_within_2.96_A_per_nm2": {"Al–Al": 17.2, "Al–Cu": -4.5, "Cu–Cu": 0.0}, "shortest_distances_A": {"Al–Al": {"here": 2.63, "in_the_bulk": 2.7}, "Al–Cu": {"here": 2.35, "in_the_bulk": 2.56}, "Cu–Cu": {"here": 2.37, "in_the_bulk": 2.4}}, "roomiest_hole's_distance_to_its_atoms_A": {"here": 2.12, "in_the_bulk": 1.85}}, "clean": {"repeat's_area_A2": 110.3, "excess_volume_A3_per_A2": 0.05, "disturbed_atoms_per_nm2": 42.6, "thickness_of_their_layer_A": 7.5, "change_in_pairs_within_2.96_A_per_nm2": {"Al–Al": 19.9, "Al–Cu": -2.7, "Cu–Cu": -0.9}, "shortest_distances_A": {"Al–Al": {"here": 2.62, "in_the_bulk": 2.7}, "Al–Cu": {"here": 2.34, "in_the_bulk": 2.56}, "Cu–Cu": {"here": 2.35, "in_the_bulk": 2.4}}, "roomiest_hole's_distance_to_its_atoms_A": {"here": 2.13, "in_the_bulk": 1.85}}}, "structure": {"repeat_in_the_plane_A": [[9.7691, 0.0, 0.0], [3.799, 11.289, 0.0]], "lower_crystal": {"fills_the_heights_below_A": 0.0, "vectors_A": [[-9.7691, 0.0, 0.0], [-3.799, -11.289, 0.0], [3.1029, 3.6834, 0.7826]], "atoms_A": [["Cu", 4.945, 4.665, 0.39], ["Cu", 4.364, 6.385, 1.958], ["Al", 1.897, 4.62, -2.565], ["Al", 6.161, 6.907, 0.218], ["Al", 4.988, 5.257, -2.099], ["Al", 3.07, 6.271, -0.249]]}, "atoms_between_A": [["Al", 6.167, 6.906, 0.216], ["Al", 10.497, 5.035, 0.256], ["Cu", 4.949, 4.656, 0.38], ["Cu", 11.712, 10.301, 0.396], ["Al", 6.172, 9.966, 0.534], ["Al", 10.497, 8.068, 0.573], ["Al", 9.253, 10.599, 1.013], ["Al", 3.817, 8.709, 1.04], ["Cu", 1.249, 2.726, 1.143], ["Cu", 8.039, 8.372, 1.192], ["Al", 5.487, 2.335, 1.299], ["Al", 9.805, 0.477, 1.32], ["Al", 8.568, 2.988, 1.786], ["Al", 3.128, 1.09, 1.803], ["Cu", 4.36, 6.394, 1.939], ["Cu", 7.35, 0.732, 1.961], ["Al", 3.118, 4.17, 2.089], ["Al", 8.574, 6.057, 2.096], ["Al", 6.247, 4.754, 2.569], ["Al", 11.649, 6.681, 2.571], ["Cu", 10.445, 4.449, 2.751], ["Cu", 7.451, 10.091, 2.774], ["Al", 6.21, 7.87, 2.881], ["Al", 11.66, 9.729, 2.912], ["Al", 4.982, 10.379, 3.347], ["Al", 9.301, 8.502, 3.421], ["Cu", 3.76, 8.143, 3.511], ["Cu", 6.789, 2.457, 3.513], ["Al", 1.149, 2.102, 3.559], ["Al", 5.583, 0.208, 3.742], ["Al", 4.295, 2.715, 3.965], ["Al", 8.66, 0.841, 4.171], ["Cu", 9.794, 6.184, 4.298], ["Cu", 3.058, 0.529, 4.332], ["Al", 4.249, 5.768, 4.349], ["Al", 8.683, 3.818, 4.508], ["Al", 7.365, 6.442, 4.829], ["Cu", 6.19, 4.156, 5.087], ["Al", 1.796, 4.629, 5.092], ["Cu", 12.996, 9.928, 5.13], ["Al", 11.64, 7.763, 5.157], ["Al", 7.427, 9.552, 5.315], ["Al", 5.123, 8.262, 5.653], ["Cu", 2.168, 2.293, 5.706], ["Al", 10.569, 10.22, 5.914], ["Cu", 9.258, 7.962, 5.951], ["Al", 6.896, 1.891, 6.015], ["Al", 5.11, 11.226, 6.201], ["Al", 4.512, 0.626, 6.383], ["Al", 4.103, 3.763, 6.43], ["Cu", 5.562, 5.973, 6.475], ["Al", 9.379, 5.569, 6.686], ["Al", 9.808, 2.636, 6.836], ["Al", 3.204, 6.353, 6.948], ["Cu", 8.669, 0.349, 6.98], ["O", 3.643, 2.035, 7.171], ["Al", 3.32, 9.224, 7.494], ["Al", 7.393, 7.585, 7.508], ["Cu", 8.693, 9.832, 7.609], ["Al", 10.774, 7.732, 7.9], ["Al", 6.74, 4.533, 7.985], ["Cu", 5.598, 2.361, 8.134], ["Al", 1.661, 4.595, 8.184], ["Cu", 5.05, 7.483, 8.261], ["Al", 6.306, 10.018, 8.478], ["Cu", 4.213, 4.605, 8.698], ["Al", 7.906, 2.044, 8.717], ["Cu", 9.04, 4.288, 8.727], ["Al", 11.024, 10.443, 8.731], ["Al", 2.738, 2.222, 8.745], ["Al", 0.478, 0.401, 9.111], ["Al", 4.872, 0.308, 9.496], ["Cu", 2.856, 6.44, 9.52], ["Cu", 7.782, 6.247, 9.589], ["Al", 8.907, 8.552, 9.787], ["Al", 4.019, 8.62, 10.043], ["Al", 10.194, 6.038, 10.276], ["Cu", 6.51, 8.232, 10.28], ["Cu", 11.358, 8.362, 10.304], ["Al", 5.325, 6.021, 10.418], ["Al", 10.225, 2.96, 10.42], ["Al", 5.294, 3.014, 10.483], ["Al", 2.808, 4.301, 10.925], ["Al", 7.698, 4.19, 10.963], ["Cu", 5.384, 10.294, 11.044], ["Cu", 10.192, 10.299, 11.109], ["Al", 2.773, 1.2, 11.202], ["Al", 7.622, 1.215, 11.221], ["Cu", 0.321, 0.89, 11.81], ["Al", 7.736, 9.946, 11.846], ["Al", 12.584, 10.042, 11.919], ["Cu", 5.201, 0.896, 11.953], ["Al", 7.774, 6.859, 12.04], ["Al", 2.865, 6.919, 12.04], ["Al", 5.281, 8.148, 12.547], ["Al", 10.113, 8.171, 12.551], ["Cu", 4.001, 2.845, 12.672], ["Cu", 8.936, 2.828, 12.69], ["Al", 10.159, 5.053, 12.763], ["Al", 5.277, 5.016, 12.852], ["Al", 1.569, 2.536, 13.396], ["Al", 6.47, 2.546, 13.42], ["Cu", 2.816, 4.779, 13.455], ["Cu", 7.725, 4.762, 13.471], ["Al", 5.381, 10.788, 13.578], ["Al", 10.27, 10.791, 13.646], ["Al", 8.846, 0.731, 14.106], ["Al", 3.929, 0.726, 14.125], ["Cu", 11.401, 6.727, 14.233], ["Cu", 6.527, 6.713, 14.26], ["Al", 7.782, 8.937, 14.331], ["Al", 12.652, 8.945, 14.343], ["Al", 8.967, 6.434, 14.943], ["Al", 4.074, 6.44, 14.946], ["Cu", 5.336, 8.673, 15.008], ["Cu", 10.207, 8.663, 15.039], ["Al", 4.087, 3.381, 15.173], ["Al", 8.979, 3.36, 15.179]], "upper_crystal": {"fills_the_heights_above_A": 15.427, "vectors_A": [[-4.8846, 0.0, 0.0], [1.0856, -11.289, 0.0], [-2.3837, 3.8727, 1.57]], "atoms_A": [["Cu", 11.399, 6.728, 14.25], ["Cu", 10.21, 8.666, 15.033], ["Al", 8.977, 3.374, 15.177], ["Al", 10.131, 8.147, 12.536], ["Al", 10.15, 5.081, 12.752], ["Al", 8.958, 6.44, 14.962]]}}, "run_times": ["relaxations of the guest in the boundary's holes, on the learned potential PET-MAD (236 atoms): 682 s on 32 vCPUs (AMD EPYC).", "r²SCAN relaxation of the boundary with its guest, in our DFT code (236 atoms): 493 s on 16 vCPUs (AMD EPYC 9755).", "r²SCAN single points of the grains' perfect crystals, in our DFT code (6 atoms): 6 s on one H200.", "r²SCAN relaxation of the clean boundary, in our DFT code (234 atoms): 15 s on one H200.", "relaxations of the guest in the perfect crystal's holes, on the learned potential PET-MAD (145 atoms): 331 s on 32 vCPUs (AMD EPYC).", "r²SCAN relaxation of the guest in the perfect crystal, in our DFT code, 2 runs (145 atoms): 13 to 18 s each on one H200.", "r²SCAN single point of the perfect supercell, in our DFT code, 2 runs (144 atoms): 9 to 60 s each on one H200.", "r²SCAN single point of the guest in the perfect crystal, in our DFT code (145 atoms): 54 s on one H200.", "PBEsol relaxation of the bulk, in our DFT code (6 atoms): 36 s on 16 vCPUs (AMD EPYC).", "PBEsol single point of the guest in the perfect crystal, in our DFT code (145 atoms): 36 s on one H200.", "PBEsol single point of the perfect supercell, in our DFT code (144 atoms): 23 s on one H200.", "RPBE relaxation of the bulk, in our DFT code (6 atoms): 35 s on 16 vCPUs (AMD EPYC).", "RPBE single point of the guest in the perfect crystal, in our DFT code (145 atoms): 38 s on one H200.", "RPBE single point of the perfect supercell, in our DFT code (144 atoms): 26 s on one H200.", "r²SCAN single point of the bicrystal with its guests, in our DFT code (236 atoms): 1,707 s on 32 vCPUs (AMD EPYC 9755).", "r²SCAN single points of the grains' perfect crystals, in our DFT code (6 atoms): 16 s on one H100.", "PBEsol single point of the bicrystal with its guests, in our DFT code (236 atoms): 332 s on 32 vCPUs (AMD EPYC).", "PBEsol single points of the grains' perfect crystals, in our DFT code (6 atoms): 13 s on one H100.", "RPBE single point of the bicrystal with its guests, in our DFT code (236 atoms): 1,036 s on 32 vCPUs (Intel Xeon).", "RPBE single points of the grains' perfect crystals, in our DFT code (6 atoms): 15 s on one H100.", "r²SCAN single point of the bicrystal, in our DFT code (234 atoms): 45 s on one H100.", "PBEsol single point of the bicrystal, in our DFT code (234 atoms): 30 s on one H100.", "RPBE single point of the bicrystal, in our DFT code (234 atoms): 33 s on one H100.", "r²SCAN transmission in our DFT code (346 atoms): 3,210 s on 32 vCPUs (Intel Xeon).", "PBEsol transmission in our DFT code (346 atoms): 1,782 s on 32 vCPUs (AMD EPYC).", "LAK transmission in our DFT code (346 atoms): 2,128 s on 32 vCPUs (AMD EPYC).", "r²SCAN transmission in our DFT code (345 atoms): 157 s on one H100.", "PBEsol transmission in our DFT code (345 atoms): 131 s on one H100.", "LAK transmission in our DFT code (345 atoms): 161 s on one H100.", "r²SCAN relaxation of the boundary with its guests taken out again, in our DFT code (234 atoms): 257 s on 16 vCPUs (Intel Xeon 6975P-C)."]}